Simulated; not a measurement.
{"formula": "BaSrEuBiO6", "space_group": "P-1", "property": "electric field gradients and quadrupole couplings", "method": {"name": "r²SCAN", "program": "dft", "known_error": "In our tests on 74 crystals, none a known magnet or with a U, 83 quadrupole couplings lay typically 10% from the measured ones, but small ones can be far off, and in four salts with nearly degenerate d orbitals Fe's Mössbauer splittings were mostly 1.6 to 3 times too large."}, "notes": ["The gradients are for atoms at rest. Vzz is the tensor's principal value of largest size. A coupling is the size of eQVzz/h, for the isotope's tabulated quadrupole moment Q (Stone, IAEA, INDC(NDS)-0833, 2021, and for Bi arXiv:2503.19488). A site's number counts its element's sites in the structure's order. The gradients are calculated with harder PAW data than usual, which can change the gradients at elements other than Bi by about a tenth.", "Spin–orbit coupling is left out, which can move the gradients at and beside Eu and Bi. In our tests it moved some heavy elements' by next to nothing, and Bi's in Bi₂Se₃ by over half.", "The gradients are those of the magnetic state, whose order, uneven filling of the orbitals or slight distortion can give a site a gradient or an asymmetry that the structure's symmetry forbids. Where it makes a site's atoms differ, the largest is given. An NQR line leaves out the hyperfine field of that order, which would split it.", "The remaining notes are on the crystal's structure and ground state.", "r²SCAN puts Eu's filled 4f levels too high, which narrows the gap of a compound of divalent Eu or closes it, and its volume can be 5% too small. It also binds trivalent Eu too weakly, by about 0.6 eV for each Eu atom beyond its usual error, in our test against measurement.", "Beside the open 4f shell of trivalent Ce, Eu or Yb, the gap in r²SCAN usually opens at the 4f levels, and was 4 to 8 times too narrow in our tests on five oxides.", "r²SCAN can choose the wrong magnetic order, or give one to a crystal that really has none."], "caution": "Some of these results are doubtful; see the notes after them.", "values": {"sites": {"Ba": {"Vzz_1e21_V_per_m2": -6.29, "asymmetry": 0.3, "isotope": "137Ba", "quadrupole_coupling_size_MHz": 35.9, "highest_NQR_line_MHz": 18.2}, "Sr": {"Vzz_1e21_V_per_m2": -6.11, "asymmetry": 0.21, "isotope": "87Sr", "quadrupole_coupling_size_MHz": 45.0, "highest_NQR_line_MHz": 7.48}, "Eu1": {"Vzz_1e21_V_per_m2": null}, "Eu2": {"Vzz_1e21_V_per_m2": null}, "Bi1": {"Vzz_1e21_V_per_m2": -2.64, "asymmetry": 0.98, "isotope": "209Bi", "quadrupole_coupling_size_MHz": 27.0, "highest_NQR_line_MHz": 4.12}, "Bi2": {"Vzz_1e21_V_per_m2": -4.47, "asymmetry": 0.24, "Vzz_axis": "at 36° to its shortest bond (to O)", "isotope": "209Bi", "quadrupole_coupling_size_MHz": 45.6, "highest_NQR_line_MHz": 7.57}, "O1": {"Vzz_1e21_V_per_m2": 8.47, "asymmetry": 0.11, "isotope": "17O", "quadrupole_coupling_size_MHz": 5.24, "highest_NQR_line_MHz": 1.57}, "O2": {"Vzz_1e21_V_per_m2": 8.66, "asymmetry": 0.22, "isotope": "17O", "quadrupole_coupling_size_MHz": 5.36, "highest_NQR_line_MHz": 1.59}, "O3": {"Vzz_1e21_V_per_m2": 8.22, "asymmetry": 0.12, "isotope": "17O", "quadrupole_coupling_size_MHz": 5.09, "highest_NQR_line_MHz": 1.52}, "O4": {"Vzz_1e21_V_per_m2": 8.25, "asymmetry": 0.05, "isotope": "17O", "quadrupole_coupling_size_MHz": 5.1, "highest_NQR_line_MHz": 1.53}, "O5": {"Vzz_1e21_V_per_m2": 8.82, "asymmetry": 0.12, "isotope": "17O", "quadrupole_coupling_size_MHz": 5.46, "highest_NQR_line_MHz": 1.63}, "O6": {"Vzz_1e21_V_per_m2": 8.83, "asymmetry": 0.14, "isotope": "17O", "quadrupole_coupling_size_MHz": 5.47, "highest_NQR_line_MHz": 1.63}}}, "structure": {"cell": {"a": 6.065, "b": 6.079, "c": 8.562, "alpha": 90.18, "beta": 90.37, "gamma": 89.91}, "sites": [["Ba", "2i", 0.0058, 0.5247, 0.7495], ["Sr", "2i", 0.4912, 0.0334, 0.7514], ["Eu", "1a", 0, 0, 0], ["Eu", "1h", 0.5, 0.5, 0.5], ["Bi", "1b", 0, 0, 0.5], ["Bi", "1e", 0.5, 0.5, 0], ["O", "2i", 0.0882, 0.0047, 0.2611], ["O", "2i", 0.2106, 0.2695, 0.5393], ["O", "2i", 0.2274, 0.2911, 0.9686], ["O", "2i", 0.272, 0.7931, 0.5481], ["O", "2i", 0.302, 0.7795, 0.9508], ["O", "2i", 0.4323, 0.5417, 0.2394]], "relaxed_in": "r²SCAN", "starting_structure": "a calculated one from the Materials Project"}, "ground_state": {"method": "r²SCAN", "program": "dft", "energy_above_hull_meV_per_atom": 12, "magnetic_order": "ferromagnetic"}, "notes_on_the_results": {"notes": ["In 10²¹ V/m², Vzz comes out as −3.69 (asymmetry 0.61) at Eu1 and +3.75 (asymmetry 0.90) at Eu2. That isn't given as a value, since the f shell isn't half full, and this calculation can't be relied on for which of its orbitals are filled.", "By Löwdin's projections, Bi1's p orbital along the axis of Vzz holds 0.57 electrons, and the two across it 0.57 each on average; Bi2's p orbital along the axis of Vzz holds 0.57 electrons, and the two across it 0.57 each on average. These counts move charge from anions to cations, so they compare only between sites with like neighbours, and to about 0.03 electron. In our tests an imbalance of under 0.2 electron followed the gradient poorly.", "Where the asymmetry is near 1, Vzz's sign and axis say little.", "The remaining notes are on the crystal's structure and ground state.", "Its Eu has a moment of about 6 μB, which marks it as trivalent, or nearly so. The real trivalent ion has no moment in its ground state, since its orbital moment, which is left out here, cancels its spin. r²SCAN also puts its one empty majority-spin 4f level at or just above the Fermi level, which closes any real gap or makes it far too narrow."]}, "run_times": {"this_property": ["r²SCAN single point with electric field gradients (20 atoms, 120 k-points, spin-polarised, 800 eV cutoff): 7.9 min on 16 vCPUs (Intel Xeon).", "r²SCAN single point (20 atoms, 120 k-points, spin-polarised): 13 min on 16 vCPUs (Intel Xeon).", "Together these used 5.6 vCPU-hours."]}}